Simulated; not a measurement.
{"formula": "Co3GaGe2", "space_group": "P6/mmm", "property": "magnetocrystalline anisotropy and orbital moments", "method": {"name": "r²SCAN with spin–orbit coupling, in the projected form, by second variation, summed by tetrahedra, without the spins' canting", "program": "dft", "known_error": "On 20 ferromagnetic metals in our tests, given their measured structures and orders, it had the measured easy direction for 16 and the anisotropy constant within a factor of two for 10, but another order can reverse its sign. r²SCAN has no unique form for spins that can tilt. On 60 random magnets with small cells, in the DFT code but with smearing, older PAW data and coarser k-meshes, the spin–orbit part in its multicollinear form, which we trust less, differed from the projected form's by a median of 21%, and had the other sign for 6."}, "notes": ["The anisotropy is for 0 K, and includes the dipolar energy. We haven't tested the orbital moments against measurements.", "The remaining notes are on the crystal's structure and ground state.", "r²SCAN puts the magnetic metals Cr, Fe and Co too low in energy beside many of their compounds, so one that has been made can seem unstable, most of all where that element is among its competing phases.", "r²SCAN can give a metal moments that are too large, or that the real one lacks, and can choose the wrong order."], "caution": "The crystal's structure or ground state is in some doubt; see the notes after the results.", "values": {"anisotropy_constant_MJ_per_m3": 0.79, "anisotropy_energy_meV_per_magnetic_atom": 0.14, "easy_axis": "b", "hard_axis": "c", "direction_is_clear_of_the_k_point_error": true, "orbital_moments_μB": {"spins along b": {"Co": 0.041, "Ga": -0.005}, "spins along [210]": {"Co": 0.034, "Ga": 0.002}}}, "structure": {"cell": {"a": 4.969, "c": 3.853}, "sites": [["Co", "3f", 0.5, 0, 0], ["Ga", "1a", 0, 0, 0], ["Ge", "2d", "1/3", "2/3", 0.5]], "relaxed_in": "r²SCAN", "starting_structure": "a calculated one, made by putting other elements into a structure from the Materials Project or the Crystallography Open Database and relaxing it with the learned potential PET-OMat"}, "ground_state": {"method": "r²SCAN", "program": "dft", "energy_above_hull_meV_per_atom": 10, "magnetic_order": "antiferromagnetic"}, "notes_on_the_results": {"notes": ["In the calculated order, spins are opposed in 2/3 of the Co–Co pairs at 2.48 Å. The real crystal's pattern can be another.", "Spin–orbit coupling is added to the collinear state by second variation. In r²SCAN the spin moments within atomic spheres are Co ±0.92 and ±0.58 μB.", "The easiest direction is b. Spins along [210] cost 0.135 meV per magnetic atom more, and along c, the hardest, 0.142. The barrier between the first two is K = 0.79 MJ/m³, to within about 0.02 from the k-points and how they are summed. The order has less symmetry than the crystal, and these directions are for one of its domains.", "In meV per magnetic atom, the energy along [210] less that along b is made of +0.126 from spin–orbit coupling in second variation with smearing, +0.002 from removing the smearing and +0.007 from the dipolar fields between the atoms (without a sample's shape). Half the change in each element's spin–orbit energy is Co +0.130, Ga +0.002, Ge −0.007. That splits what two elements cause together equally between them, and would add up to the first part if second order were exact.", "Orbital moments are means over a site's atoms, projected on orthogonalised (Löwdin) atomic orbitals, in second variation, and positive where parallel to the atom's spin.", "The dipolar part is summed over the spin density of the run without spin–orbit coupling. It leaves out each atom's field on itself, taking an atom to be all the points that lie nearest to it.", "In its projected form, r²SCAN sees the spin density only along the direction that is being tested, so a tilt of the spins away from that direction has no exchange field. Symmetry lets the spins cant when they lie along some of these directions. The projected form leaves out the energy of that canting, which can exceed the whole anisotropy, and reverse its sign.", "The finest k-mesh has 2,048 points. The directions' energies are summed on it by tetrahedra, which have no smearing but converge more slowly with the k-mesh. The density, the spin and orbital moments and the elements' shares have a Gaussian smearing of 0.1 eV. The PAW data and the cutoff, of 561 eV, are the defaults of the DFT code.", "The remaining notes are on the crystal's structure and ground state.", "In its magnetic order, a distortion strains the crystal by up to 1.2% and shifts atoms by up to 0.02 Å, which is averaged out in the structure that is given."]}, "run_times": {"this_property": ["r²SCAN single point (12 atoms, 256 k-points, spin-polarised): 18 s on 8 vCPUs (Intel Xeon).", "NumPy and SciPy, dipolar sum over the spin density: 4 s on 8 vCPUs (Intel Xeon).", "r²SCAN single point with force-theorem magnetic anisotropy, continued from the converged state (12 atoms, 256 k-points, 2,048-point k-mesh for the non-self-consistent bands, spin-polarised): 3.5 min on 8 vCPUs (Intel Xeon).", "Together these used 31 vCPU-minutes."]}}